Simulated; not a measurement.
{"formula": "Ca2NiCu4Ga3", "space_group": "P-4m2", "property": "relaxed structure and formation energy", "method": {"name": "r²SCAN", "program": "dft", "known_error": "On alloys and other crystals with few anions or none in our tests, it missed measured formation enthalpies by 0.05 eV per atom and volumes by 1.5% on average. Its competing phases and elements may have used any of our builds. Put on one zero, their energies agreed within 0.13 meV per atom in nine of ten, but about one magnetic run in fifty ended in another state."}, "notes": ["A learned potential took the relaxation's first steps, and DFT finished it. No distortion of lower symmetry was looked for, except any that an order of spins or orbitals brings, so the crystal may be unstable against one.", "The hull is built from a list of measured and predicted phases of these elements, in the same method. Most of those were relaxed by a learned potential and then loosely by DFT, which in a few left the potential's cell as it was.", "In our tests the cohesive energies of 22 transition metals missed by 0.4 eV per atom on average, and a compound carries its elements' errors in proportion.", "The states at the Fermi level are averaged over about 0.1 eV.", "A label such as Cu1 counts that element's sites, in the structure's order.", "The formation energy is relative to fcc Ca, ferromagnetic fcc Ni, fcc Cu and α-Ga.", "Our list of phases has no other structure of this formula, so none was compared."], "values": {"formation_energy_eV_per_atom": -0.245, "energy_above_hull_meV_per_atom": 97, "cohesive_energy_eV_per_atom": 3.54, "band_gap_eV": 0.0, "states_at_fermi_level_per_eV_per_atom": 0.47, "unenhanced_sommerfeld_coefficient_mJ_per_K2_per_mol_of_atoms": 1.1, "density_g_per_cm3": 5.96, "volume_Å3_per_atom": 16.77, "magnetic_order": "none", "dimensions_of_bonding": 3, "is_polar": false, "nearest_neighbours_Å": {"Cu–Ga": 2.43, "Ni–Cu": 2.43, "Ca–Cu": 3.07}, "neighbours": {"Ca": "8 Cu (4 at 3.07 and 4 at 3.33 Å), 6 Ga (4 at 3.12 and 2 at 3.23 Å) and 2 Ni at 3.23 Å", "Ni": "4 Cu at 2.43 Å, 4 Ga at 2.84 Å and 4 Ca at 3.23 Å [distorted cuboctahedron]", "Cu1 and Cu2": "4 Ga at 2.44 Å, 4 Cu at 2.84 Å and 4 Ca at 3.33 Å [distorted cuboctahedron]", "Cu3": "2 Ni at 2.43 Å, 3 Ga (2 at 2.43 and 1 at 2.44 Å) and 4 Ca at 3.07 Å", "Ga1": "4 Cu at 2.43 Å, 4 Ni at 2.84 Å and 4 Ca at 3.23 Å [distorted cuboctahedron]", "Ga2": "5 Cu at 2.44 Å and 4 Ca at 3.12 Å"}, "shortest_distances_of_other_pairs_Å": {"Ga–Ga": 3.96}, "lowest_mixture_of_other_formulas": [{"formula": "CaCu5", "space_group": "P6/mmm", "share_of_atoms": 0.4, "formation_energy_eV_per_atom": -0.115, "structure_is_from": "the Materials Project"}, {"formula": "CaNi2Ga3", "space_group": "Cmcm", "share_of_atoms": 0.3, "formation_energy_eV_per_atom": -0.514, "structure_is_from": "the Materials Project"}, {"formula": "CaGa2", "space_group": "P6_3/mmc", "share_of_atoms": 0.2, "formation_energy_eV_per_atom": -0.601, "structure_is_from": "the Materials Project"}, {"formula": "CaCu4Ga", "space_group": "Cmmm", "share_of_atoms": 0.1, "formation_energy_eV_per_atom": -0.212, "structure_is_by_analogy": true}], "energy_above_that_mixture_meV_per_atom": 97}, "structure": {"cell": {"a": 4.022, "c": 10.367}, "sites": [["Ca", "2g", 0, 0.5, 0.2442], ["Ni", "1a", 0, 0, 0], ["Cu", "1c", 0.5, 0.5, 0.5], ["Cu", "1d", 0, 0, 0.5], ["Cu", "2g", 0, 0.5, 0.868], ["Ga", "1b", 0.5, 0.5, 0], ["Ga", "2g", 0, 0.5, 0.6329]], "relaxed_in": "r²SCAN", "before_relaxation": {"source": "a calculated one from the Alexandria database", "space_group": "P-4m2", "cell": {"a": 4.088, "c": 10.391}, "sites": [["Ca", "2g", 0, 0.5, 0.2442], ["Ni", "1a", 0, 0, 0], ["Cu", "1c", 0.5, 0.5, 0.5], ["Cu", "1d", 0, 0, 0.5], ["Cu", "2g", 0, 0.5, 0.8681], ["Ga", "1b", 0.5, 0.5, 0], ["Ga", "2g", 0, 0.5, 0.6325]]}}, "notes_on_the_results": {"notes": ["No lower state came from starting with parallel or opposed spins."]}, "run_times": {"relaxation_and_ground_state": ["The learned potential PET-OMat, first guess at the structure, which DFT may not use (10 atoms): 10 s on 4 vCPUs (AMD EPYC).", "r²SCAN single point, 10 runs: from 10 s (10 atoms, 200 k-points, light settings) to 50 s (20 atoms, 98 k-points, spin-polarised, light settings) on 4 vCPUs, summing to 3.9 min.", "r²SCAN single point (20 atoms, 128 k-points, spin-polarised, light settings): 37 s on 16 vCPUs (Intel Xeon).", "r²SCAN relaxation (10 atoms, 256 k-points, 6 steps): 16 s on 16 vCPUs (AMD EPYC).", "r²SCAN single point with band energies (10 atoms, 256 k-points, bands at 148 k-points): 14 s on 16 vCPUs (AMD EPYC).", "Together these used 34 vCPU-minutes."]}}